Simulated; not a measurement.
{"material": "Y₂C on β-Ga₂O₃(100)", "family": "contacts to zinc oxide and gallium oxide", "design": {"semiconductor": "beta-Ga2O3", "face": "(100)", "contact": "Y2C"}, "name": "Y₂C on β-Ga₂O₃(100)", "semiconductor": "beta-Ga2O3", "semiconductor_face": "(100)", "contact": "Y2C", "contact_structure": "relaxed from COD 1531888", "contact_space_group": "R-3m", "spin": "none, so any magnetic order is left out", "terminating_element": null, "segregated_element": null, "method": "Periodic cells of alternating semiconductor and contact, each with two interfaces and its own orientation of the contact, which takes the strain. The learned potential PET-MAD chose each cell's endings and arrangement. The DFT code then relaxed all but the semiconductor's middle in r²SCAN (PAW, 480 eV). A barrier joins r²SCAN's Fermi level to the bulk's HSE06 band edges through the electrostatic potential in that middle. It and the interface energy are means of the cell's two interfaces. The interface energy is against the bulk semiconductor and the strained contact, whose strain energy is the learned potential's, at the chemical potentials given, which are in the middle of any range that is left free, and against the pure element for any added atoms. That with no reservoir has each cell at the potentials that favour it least, of those that the two crystals allow. A relaxation has settled once its forces are under 0.12 eV/Å and the next step promises under 0.03 eV, or once they are under 0.35 eV/Å and two steps have gained under 0.03 eV.", "check_against_measurements": {"summary": "This method failed its comparison with measurements on such contacts. Against published electron barriers of 28 contacts on ZnO and β-Ga₂O₃, it was 0.57 eV off (root mean square), and 0.28 eV too low on average. The difference between two contacts was 0.75 eV off, which is worse than the 0.25 eV of predicting none, as it makes barriers vary with the metal far more than measured ones do. Compounds and interface energies are unchecked. That comparison came before the search was made to favour stoichiometric faces, and a rerun of most of its cases was still worse than predicting none. The calculated gaps of ZnO and β-Ga₂O₃ are only 2.50 and 4.19 eV, against a measured 3.35 (as quoted in Allen's thesis, University of Canterbury, 2008) and 4.88 (as quoted by Mock et al., Physical Review B 96, 245205, 2017), so hole barriers are probably too low. So these values are this method's, and aren't known to be a real contact's.", "properties": {}}, "notes": ["every interface is clean and at 0 K; the search lets the outer 3 to 4 Å of each crystal mix, which for a reactive metal can take up most or all of the contact, as that may be only 11 Å thick", "the search is short and can miss the lowest arrangement, and the barriers have no image lowering or band bending", "the k-mesh is shifted to leave out the zone's centre, so states at a band's very edge aren't sampled; a negative barrier means that the Fermi level lies in the band, and its size is rough", "in choosing the cells, any more or less O than a stoichiometric face has was priced at whichever end of the semiconductor's range of chemical potentials favours it least"], "caution": "Some of these results are doubtful; see the notes after them.", "electron_barrier_eV": 0.07, "hole_barrier_eV": 4.11, "hse06_band_gap_eV": 4.19, "interface_energy_J_per_m2": -5.72, "interface_energy_with_no_reservoir_J_per_m2": -2.96, "values_are": "means over the cells", "cells_without_a_result": 0, "barrier_standard_error_eV": 0.19, "barrier_standard_error_is": "from the 0.27 eV by which such a contact's cells usually scatter", "chemical_potentials_against_the_elements_eV": {"Ga": -2.61, "O": -1.74, "Y": -0.35, "C": -0.71}, "cells": [{"contact_face": "(01-12)", "contact_strains_percent": [4.7, -4.1], "area_angstrom2": 70.6, "formula": "C12Ga66O112Y30", "electron_barrier_eV": 0.11, "hole_barrier_eV": 4.08, "interface_energy_J_per_m2": -5.82, "rough_electron_barriers_at_the_semiconductors_upper_and_lower_faces_from_the_field_in_its_middle_eV": [-0.25, 0.46], "k_mesh": [4, 4, 1], "largest_force_eV_per_angstrom": 0.088, "relaxation_settled": true, "thickest_mixed_layer_angstrom": 4.2, "contact_atoms": 42, "contact_atoms_over_3.6_angstrom_from_the_semiconductors": 11, "structure_from_the_learned_potential": {"lattice_angstrom": [[3.038, 5.808, 0.0], [-9.115, 5.808, 0.0], [-4.82, 1.73, 40.467]], "species": ["Y", "Y", "Y", "Y", "Y", "Y", "Ga", "C", "C", "C", "Y", "O", "O", "Y", "Y", "Y", "Y", "O", "O", "O", "Y", "O", "O", "O", "Ga", "O", "O", "Ga", "O", "O", "O", "O", "Ga", "O", "O", "Ga", "Ga", "Ga", "Ga", "Ga", "Ga", "O", "O", "O", "O", "O", "O", "O", "O", "Ga", "Ga", "Ga", "Ga", "O", "O", "Ga", "Ga", "Ga", "Ga", "O", "O", "O", "O", "O", "O", "O", "O", "O", "O", "O", "O", "O", "O", "Ga", "Ga", "Ga", "Ga", "Ga", "Ga", "Ga", "Ga", "O", "O", "O", "O", "O", "O", "O", "O", "Ga", "Ga", "Ga", "Ga", "Ga", "Ga", "Ga", "Ga", "O", "O", "O", "O", "O", "O", "O", "O", "O", "O", "O", "O", "O", "O", "O", "O", "Ga", "Ga", "Ga", "Ga", "Ga", "Ga", "Ga", "Ga", "O", "O", "O", "O", "O", "O", "O", "O", "Ga", "Ga", "Ga", "Ga", "Ga", "Ga", "Ga", "Ga", "O", "O", "O", "O", "O", "O", "O", "O", "O", "O", "O", "O", "O", "O", "O", "O", "Ga", "Ga", "Ga", "Ga", "Ga", "Ga", "Ga", "Ga", "O", "O", "O", "O", "O", "O", "O", "O", "Ga", "Ga", "Ga", "Ga", "Ga", "O", "Ga", "Ga", "Ga", "O", "O", "O", "O", "O", "O", "O", "O", "O", "O", "Y", "Y", "Y", "O", "Y", "Y", "Y", "O", "O", "C", "C", "C", "O", "Y", "Y", "Y", "Y", "O", "Y", "Y", "C", "C", "C", "Y", "Y", "Y", "Y", "Y", "Y", "C", "C", "C"], "cartesian_positions_angstrom": [[-5.904, 8.985, -18.391], [0.226, 5.344, -18.173], [-2.896, 7.296, -18.084], [-3.048, 2.79, -16.901], [-6.308, 4.476, -16.552], [-0.069, 0.235, -16.531], [-7.378, 8.397, -16.042], [0.764, 6.499, -16.166], [-5.623, 9.452, -16.015], [-2.237, 8.26, -15.959], [-1.385, 5.835, -15.224], [-2.242, 3.752, -15.08], [-5.617, 5.786, -14.587], [-4.338, 7.815, -14.293], [-1.653, 1.809, -14.003], [-4.271, 4.094, -13.825], [1.83, 4.248, -13.653], [-0.019, 0.234, -13.801], [-2.893, 6.017, -13.489], [-0.002, 5.643, -13.409], [-7.144, 6.019, -13.015], [-3.223, 9.224, -12.995], [-6.222, 8.262, -12.954], [-3.164, 2.629, -12.762], [-1.47, 5.894, -12.323], [1.461, 4.166, -11.205], [-1.392, 1.626, -11.115], [-3.131, 8.864, -11.082], [-4.672, 10.216, -11.106], [-4.516, 7.421, -11.075], [-1.477, 4.374, -11.054], [-4.541, 4.259, -11.097], [-6.056, 8.606, -11.002], [-7.648, 7.288, -11.016], [-1.538, 7.172, -10.958], [-3.065, 2.857, -10.932], [0.045, 2.839, -10.722], [1.549, 5.793, -10.168], [-4.542, 5.841, -10.095], [-7.629, 5.778, -9.846], [-1.512, 5.745, -9.677], [-3.042, 8.735, -9.09], [-6.101, 8.721, -9.042], [-3.027, 2.878, -9.023], [-6.031, 5.867, -9.016], [0.136, 5.824, -8.995], [-0.093, 0.051, -8.989], [-3.128, 5.829, -8.945], [0.01, 2.924, -8.881], [-4.55, 8.696, -7.985], [-4.588, 2.929, -7.962], [-1.554, 2.888, -7.859], [-7.543, 8.732, -7.849], [-4.556, 10.329, -7.137], [-1.525, 4.564, -7.139], [-6.066, 5.725, -7.042], [-6.077, 11.53, -7.024], [0.031, 5.736, -7.016], [-3.079, 5.746, -7.008], [-4.569, 4.493, -7.016], [-1.515, 7.149, -6.986], [1.535, 4.506, -6.954], [-7.588, 7.128, -6.937], [-4.562, 7.163, -6.933], [-1.526, 1.333, -6.889], [-3.031, 5.957, -5.084], [-0.021, 5.956, -5.081], [-6.073, 5.951, -5.092], [0.014, 0.148, -5.08], [-3.038, 8.578, -4.931], [-3.038, 2.77, -4.931], [-6.076, 8.578, -4.931], [0.0, 2.77, -4.931], [-1.519, 7.369, -4.864], [-1.519, 1.561, -4.864], [-4.557, 7.369, -4.864], [-7.596, 7.369, -4.864], [-3.038, 4.38, -4.054], [0.0, 4.38, -4.054], [-6.076, 4.38, -4.054], [-6.076, 10.188, -4.054], [-1.519, 4.423, -3.02], [1.519, 4.423, -3.02], [-4.557, 4.423, -3.02], [-4.557, 10.231, -3.02], [-1.519, 7.234, -2.931], [-1.519, 1.426, -2.931], [-4.557, 7.234, -2.931], [-7.596, 7.234, -2.931], [0.0, 7.276, -1.897], [0.0, 1.469, -1.897], [-3.038, 7.276, -1.897], [-6.076, 7.276, -1.897], [-1.519, 4.288, -1.087], [1.519, 4.288, -1.087], [-4.557, 4.288, -1.087], [-4.557, 10.096, -1.087], [0.0, 3.079, -1.02], [-6.076, 8.886, -1.02], [-3.038, 3.079, -1.02], [-3.038, 8.886, -1.02], [0.0, 5.69, -0.913], [-6.076, 11.498, -0.913], [-3.038, 5.69, -0.913], [-6.076, 5.69, -0.913], [-1.519, 4.504, 0.913], [1.519, 4.504, 0.913], [-4.557, 4.504, 0.913], [-4.557, 10.312, 0.913], [-1.519, 7.116, 1.02], [-1.519, 1.308, 1.02], [-4.557, 7.116, 1.02], [-7.596, 7.116, 1.02], [0.0, 5.907, 1.087], [0.0, 0.099, 1.087], [-3.038, 5.907, 1.087], [-6.076, 5.907, 1.087], [-1.519, 2.918, 1.897], [1.519, 2.918, 1.897], [-4.557, 2.918, 1.897], [-4.557, 8.726, 1.897], [0.0, 2.961, 2.931], [-6.076, 8.769, 2.931], [-3.038, 2.961, 2.931], [-3.038, 8.769, 2.931], [0.0, 5.772, 3.02], [-6.076, 11.58, 3.02], [-3.038, 5.772, 3.02], [-6.076, 5.772, 3.02], [1.519, 5.814, 4.054], [-7.596, 5.814, 4.054], [-1.519, 5.814, 4.054], [-4.557, 5.814, 4.054], [0.0, 2.826, 4.864], [-6.076, 8.634, 4.864], [-3.038, 2.826, 4.864], [-3.038, 8.634, 4.864], [-7.596, 7.424, 4.931], [-4.557, 7.424, 4.931], [-1.519, 1.616, 4.931], [-1.519, 7.424, 4.931], [1.5, 4.233, 5.07], [-4.538, 10.043, 5.074], [-1.535, 4.242, 5.09], [-4.542, 4.234, 5.092], [-6.055, 8.871, 6.882], [-0.034, 3.058, 6.917], [-3.027, 8.842, 6.944], [-3.041, 3.037, 6.968], [-6.089, 11.471, 6.956], [-6.05, 5.644, 7.022], [-0.014, 5.676, 7.059], [-3.041, 5.67, 7.082], [1.513, 4.464, 7.004], [-4.553, 10.27, 7.026], [-1.529, 4.464, 7.04], [-4.547, 4.432, 7.056], [-6.04, 7.284, 7.796], [-0.073, 1.451, 7.818], [-3.035, 7.283, 7.939], [-0.013, 7.275, 7.948], [-7.608, 7.275, 8.789], [1.575, 4.321, 8.941], [-4.587, 7.324, 8.981], [-4.562, 10.197, 8.995], [-1.524, 1.382, 9.017], [-1.502, 4.358, 9.021], [-4.56, 4.339, 9.046], [-1.523, 7.263, 9.068], [0.063, 4.349, 9.926], [-6.092, 4.54, 10.017], [-6.067, 10.168, 10.019], [-3.021, 4.367, 10.035], [-7.626, 7.287, 10.624], [0.023, 2.713, 10.898], [-4.615, 7.414, 10.895], [-1.63, 7.58, 10.936], [-1.517, 1.313, 10.973], [-2.954, 2.755, 11.045], [-3.111, 8.81, 11.053], [-6.222, 8.621, 11.048], [-6.179, 6.075, 11.102], [-9.002, 5.888, 11.113], [-3.12, 5.904, 11.08], [0.308, 5.492, 11.382], [-1.66, 7.337, 12.771], [-4.484, 7.514, 12.804], [-1.189, 1.524, 12.93], [-0.451, 3.658, 12.909], [-3.237, 5.79, 13.412], [2.431, 5.169, 13.589], [1.381, 3.111, 13.738], [-3.217, 9.091, 13.798], [-6.344, 7.205, 13.732], [-0.025, 7.601, 14.098], [-2.19, 3.961, 14.25], [-5.252, 5.256, 14.183], [-5.202, 9.389, 15.126], [0.791, 5.634, 15.244], [-2.386, 7.284, 15.445], [-6.906, 6.944, 16.041], [-1.368, 5.151, 16.175], [1.542, 3.368, 16.128], [-4.585, 7.27, 16.349], [-7.591, 4.892, 16.962], [-0.502, 3.152, 17.124], [-4.666, 2.722, 17.303], [-1.494, 0.971, 17.257], [-3.768, 8.39, 18.383], [2.388, 4.637, 18.25], [-0.675, 6.508, 18.399], [-2.995, 6.234, 19.255], [-6.008, 8.281, 19.274], [0.077, 4.26, 19.088], [-6.119, 3.667, 20.471], [-9.188, 5.629, 20.442], [-3.12, 1.676, 20.563], [-5.402, 9.264, 21.311], [0.712, 5.34, 21.464], [-2.36, 7.205, 21.409]]}, "structure_relaxed_in_r2scan": {"lattice_angstrom": [[3.038, 5.808, 0.0], [-9.115, 5.808, 0.0], [-4.972, 1.419, 40.495]], "species": ["Y", "Y", "Y", "Y", "Y", "Y", "Ga", "C", "C", "C", "Y", "O", "O", "Y", "Y", "Y", "Y", "O", "O", "O", "Y", "O", "O", "O", "Ga", "O", "O", "Ga", "O", "O", "O", "O", "Ga", "O", "O", "Ga", "Ga", "Ga", "Ga", "Ga", "Ga", "O", "O", "O", "O", "O", "O", "O", "O", "Ga", "Ga", "Ga", "Ga", "O", "O", "Ga", "Ga", "Ga", "Ga", "O", "O", "O", "O", "O", "O", "O", "O", "O", "O", "O", "O", "O", "O", "Ga", "Ga", "Ga", "Ga", "Ga", "Ga", "Ga", "Ga", "O", "O", "O", "O", "O", "O", "O", "O", "Ga", "Ga", "Ga", "Ga", "Ga", "Ga", "Ga", "Ga", "O", "O", "O", "O", "O", "O", "O", "O", "O", "O", "O", "O", "O", "O", "O", "O", "Ga", "Ga", "Ga", "Ga", "Ga", "Ga", "Ga", "Ga", "O", "O", "O", "O", "O", "O", "O", "O", "Ga", "Ga", "Ga", "Ga", "Ga", "Ga", "Ga", "Ga", "O", "O", "O", "O", "O", "O", "O", "O", "O", "O", "O", "O", "O", "O", "O", "O", "Ga", "Ga", "Ga", "Ga", "Ga", "Ga", "Ga", "Ga", "O", "O", "O", "O", "O", "O", "O", "O", "Ga", "Ga", "Ga", "Ga", "Ga", "O", "Ga", "Ga", "Ga", "O", "O", "O", "O", "O", "O", "O", "O", "O", "O", "Y", "Y", "Y", "O", "Y", "Y", "Y", "O", "O", "C", "C", "C", "O", "Y", "Y", "Y", "Y", "O", "Y", "Y", "C", "C", "C", "Y", "Y", "Y", "Y", "Y", "Y", "C", "C", "C"], "cartesian_positions_angstrom": [[-5.865, 9.118, -18.439], [0.238, 5.466, -18.244], [-2.828, 7.432, -18.101], [-3.013, 2.804, -16.798], [-6.281, 4.562, -16.509], [-0.116, 0.243, -16.335], [-7.162, 8.277, -16.008], [0.688, 6.469, -16.204], [-5.566, 9.494, -16.11], [-2.221, 8.343, -15.955], [-1.405, 5.83, -15.206], [-2.179, 3.744, -15.022], [-5.699, 5.834, -14.564], [-4.289, 7.86, -14.275], [-1.678, 1.867, -13.789], [-4.333, 4.138, -13.776], [1.651, 4.243, -13.46], [-0.15, 0.185, -13.896], [-2.972, 6.066, -13.54], [-0.107, 5.77, -13.354], [-7.276, 6.428, -13.137], [-3.1, 9.014, -12.932], [-6.137, 8.375, -12.933], [-3.183, 2.769, -12.679], [-1.612, 5.991, -12.301], [1.752, 4.312, -11.158], [-1.587, 1.565, -10.991], [-3.078, 8.807, -11.026], [-4.569, 10.102, -11.012], [-4.507, 7.413, -10.972], [-1.738, 4.574, -11.026], [-4.588, 4.28, -10.98], [-5.982, 8.682, -10.945], [-7.481, 7.207, -10.974], [-1.603, 7.283, -10.918], [-3.058, 2.976, -10.861], [0.035, 2.685, -11.219], [1.538, 5.784, -10.062], [-4.568, 5.851, -10.01], [-7.597, 5.721, -9.86], [-1.556, 5.846, -9.673], [-3.024, 8.709, -8.946], [-6.07, 8.7, -8.958], [-3.044, 2.903, -8.938], [-6.047, 5.838, -8.91], [0.075, 5.829, -8.929], [-0.041, 0.038, -8.932], [-3.141, 5.86, -8.842], [0.017, 2.908, -9.065], [-4.548, 8.697, -7.906], [-4.572, 2.93, -7.871], [-1.468, 2.877, -7.955], [-7.612, 8.713, -7.948], [-4.561, 10.312, -6.991], [-1.507, 4.504, -7.044], [-6.079, 5.723, -7.008], [-6.085, 11.517, -7.02], [0.033, 5.705, -7.006], [-3.062, 5.695, -6.968], [-4.571, 4.483, -6.883], [-1.508, 7.13, -6.882], [1.523, 4.476, -6.956], [-7.608, 7.145, -6.886], [-4.566, 7.146, -6.84], [-1.51, 1.337, -6.873], [-3.022, 5.964, -5.024], [-0.001, 5.963, -5.034], [-6.087, 5.965, -5.026], [-0.002, 0.156, -5.033], [-3.038, 8.578, -4.931], [-3.038, 2.77, -4.931], [-6.076, 8.578, -4.931], [0.0, 2.77, -4.931], [-1.519, 7.369, -4.864], [-1.519, 1.561, -4.864], [-4.557, 7.369, -4.864], [-7.596, 7.369, -4.864], [-3.038, 4.38, -4.054], [0.0, 4.38, -4.054], [-6.076, 4.38, -4.054], [-6.076, 10.188, -4.054], [-1.519, 4.423, -3.02], [1.519, 4.423, -3.02], [-4.557, 4.423, -3.02], [-4.557, 10.231, -3.02], [-1.519, 7.234, -2.931], [-1.519, 1.426, -2.931], [-4.557, 7.234, -2.931], [-7.596, 7.234, -2.931], [0.0, 7.276, -1.897], [0.0, 1.469, -1.897], [-3.038, 7.276, -1.897], [-6.076, 7.276, -1.897], [-1.519, 4.288, -1.087], [1.519, 4.288, -1.087], [-4.557, 4.288, -1.087], [-4.557, 10.096, -1.087], [0.0, 3.079, -1.02], [-6.076, 8.886, -1.02], [-3.038, 3.079, -1.02], [-3.038, 8.886, -1.02], [0.0, 5.69, -0.913], [-6.076, 11.498, -0.913], [-3.038, 5.69, -0.913], [-6.076, 5.69, -0.913], [-1.519, 4.504, 0.913], [1.519, 4.504, 0.913], [-4.557, 4.504, 0.913], [-4.557, 10.312, 0.913], [-1.519, 7.116, 1.02], [-1.519, 1.308, 1.02], [-4.557, 7.116, 1.02], [-7.596, 7.116, 1.02], [0.0, 5.907, 1.087], [0.0, 0.099, 1.087], [-3.038, 5.907, 1.087], [-6.076, 5.907, 1.087], [-1.519, 2.918, 1.897], [1.519, 2.918, 1.897], [-4.557, 2.918, 1.897], [-4.557, 8.726, 1.897], [0.0, 2.961, 2.931], [-6.076, 8.769, 2.931], [-3.038, 2.961, 2.931], [-3.038, 8.769, 2.931], [0.0, 5.772, 3.02], [-6.076, 11.58, 3.02], [-3.038, 5.772, 3.02], [-6.076, 5.772, 3.02], [1.519, 5.814, 4.054], [-7.596, 5.814, 4.054], [-1.519, 5.814, 4.054], [-4.557, 5.814, 4.054], [0.0, 2.826, 4.864], [-6.076, 8.634, 4.864], [-3.038, 2.826, 4.864], [-3.038, 8.634, 4.864], [-7.596, 7.424, 4.931], [-4.557, 7.424, 4.931], [-1.519, 1.616, 4.931], [-1.519, 7.424, 4.931], [1.503, 4.225, 5.032], [-4.543, 10.035, 5.037], [-1.531, 4.232, 5.047], [-4.546, 4.227, 5.05], [-6.06, 8.866, 6.848], [-0.029, 3.055, 6.872], [-3.025, 8.848, 6.897], [-3.042, 3.041, 6.907], [-6.084, 11.483, 6.901], [-6.056, 5.662, 6.963], [-0.011, 5.686, 6.986], [-3.037, 5.685, 7.002], [1.518, 4.475, 6.992], [-4.552, 10.276, 7.019], [-1.526, 4.474, 7.026], [-4.546, 4.451, 7.044], [-6.053, 7.282, 7.816], [-0.064, 1.449, 7.822], [-3.038, 7.28, 7.923], [-0.016, 7.276, 7.925], [-7.616, 7.272, 8.792], [1.569, 4.333, 8.895], [-4.579, 7.32, 8.942], [-4.563, 10.204, 8.949], [-1.531, 1.386, 8.966], [-1.506, 4.366, 8.966], [-4.54, 4.369, 8.989], [-1.524, 7.27, 9.012], [0.058, 4.338, 9.896], [-6.081, 4.51, 9.983], [-6.072, 10.167, 9.996], [-3.014, 4.375, 10.022], [-7.624, 7.252, 10.662], [0.012, 2.718, 10.858], [-4.624, 7.415, 10.904], [-1.624, 7.533, 10.934], [-1.54, 1.305, 10.968], [-2.964, 2.745, 10.961], [-3.102, 8.765, 10.967], [-6.214, 8.608, 10.968], [-6.128, 6.05, 11.021], [-9.042, 5.892, 11.055], [-3.06, 5.926, 11.056], [0.26, 5.522, 11.31], [-1.624, 7.406, 12.777], [-4.496, 7.572, 12.803], [-1.242, 1.553, 12.89], [-0.42, 3.641, 12.884], [-3.204, 5.861, 13.442], [2.456, 5.254, 13.676], [1.407, 3.203, 13.784], [-3.226, 9.162, 13.819], [-6.34, 7.224, 13.827], [-0.016, 7.693, 14.165], [-2.123, 4.027, 14.229], [-5.206, 5.287, 14.153], [-5.153, 9.499, 15.187], [0.867, 5.775, 15.351], [-2.363, 7.321, 15.442], [-6.874, 7.021, 16.112], [-1.32, 5.219, 16.187], [1.571, 3.444, 16.178], [-4.561, 7.345, 16.382], [-7.564, 4.972, 17.06], [-0.491, 3.192, 17.105], [-4.675, 2.723, 17.399], [-1.476, 1.034, 17.389], [-3.779, 8.375, 18.404], [2.383, 4.634, 18.306], [-0.721, 6.472, 18.424], [-3.05, 6.179, 19.233], [-6.051, 8.28, 19.244], [0.041, 4.255, 19.104], [-6.18, 3.51, 20.594], [-9.253, 5.525, 20.592], [-3.212, 1.542, 20.68], [-5.474, 9.105, 21.327], [0.612, 5.174, 21.452], [-2.478, 7.002, 21.399]]}}, {"contact_face": "(01-12)", "contact_strains_percent": [4.7, -4.1], "area_angstrom2": 70.6, "formula": "C12Ga67O113Y30", "electron_barrier_eV": 0.04, "hole_barrier_eV": 4.15, "interface_energy_J_per_m2": -5.62, "rough_electron_barriers_at_the_semiconductors_upper_and_lower_faces_from_the_field_in_its_middle_eV": [0.12, -0.05], "k_mesh": [4, 4, 1], "largest_force_eV_per_angstrom": 0.086, "relaxation_settled": true, "thickest_mixed_layer_angstrom": 4.0, "contact_atoms": 42, "contact_atoms_over_3.6_angstrom_from_the_semiconductors": 9, "structure_from_the_learned_potential": {"lattice_angstrom": [[3.038, 5.808, 0.0], [-9.115, 5.808, 0.0], [-2.113, 0.412, 41.042]], "species": ["Y", "Y", "Y", "Y", "Y", "O", "O", "Y", "C", "C", "C", "Ga", "Y", "Y", "Y", "O", "O", "Y", "Y", "O", "O", "O", "O", "Y", "Ga", "O", "Ga", "O", "O", "O", "O", "O", "O", "Ga", "O", "Ga", "Ga", "Ga", "Ga", "Ga", "Ga", "O", "O", "O", "O", "O", "O", "O", "O", "Ga", "Ga", "Ga", "Ga", "Ga", "Ga", "Ga", "Ga", "O", "O", "O", "O", "O", "O", "O", "O", "O", "O", "O", "O", "O", "O", "O", "O", "Ga", "Ga", "Ga", "Ga", "Ga", "Ga", "Ga", "Ga", "O", "O", "O", "O", "O", "O", "O", "O", "Ga", "Ga", "Ga", "Ga", "Ga", "Ga", "Ga", "Ga", "O", "O", "O", "O", "O", "O", "O", "O", "O", "O", "O", "O", "O", "O", "O", "O", "Ga", "Ga", "Ga", "Ga", "Ga", "Ga", "Ga", "Ga", "O", "O", "O", "O", "O", "O", "O", "O", "Ga", "Ga", "Ga", "Ga", "Ga", "Ga", "Ga", "Ga", "O", "O", "O", "O", "O", "O", "O", "O", "O", "O", "O", "O", "O", "O", "O", "O", "Ga", "Ga", "Ga", "Ga", "Ga", "Ga", "Ga", "Ga", "O", "O", "O", "O", "O", "O", "O", "O", "Ga", "Ga", "Ga", "Ga", "Ga", "O", "Ga", "O", "O", "Ga", "O", "O", "Ga", "O", "O", "O", "Ga", "O", "Y", "O", "O", "O", "Y", "Y", "Y", "O", "O", "O", "Y", "Y", "C", "C", "C", "Y", "Y", "Y", "O", "O", "Y", "Y", "Y", "C", "C", "C", "Y", "Y", "Y", "Y", "Y", "Y", "C", "C", "C"], "cartesian_positions_angstrom": [[-2.557, 6.861, -18.057], [-5.692, 8.94, -17.886], [0.54, 4.776, -17.93], [-5.713, 5.577, -17.493], [-2.543, 3.34, -17.29], [-0.992, 7.502, -16.498], [2.566, 5.019, -16.847], [0.504, 1.368, -16.518], [-3.7, 5.223, -16.4], [-6.31, 7.434, -16.056], [-0.613, 3.403, -15.866], [-4.357, 7.227, -15.614], [-1.302, 5.66, -15.147], [-5.082, 3.381, -15.21], [2.147, 4.408, -14.696], [0.269, 0.66, -14.33], [0.69, 5.99, -14.374], [-1.497, 1.982, -13.792], [-6.83, 6.792, -13.521], [-5.818, 4.889, -13.874], [-3.688, 2.898, -13.491], [-2.148, 6.019, -13.24], [-6.375, 8.894, -13.076], [-4.008, 5.137, -12.774], [-2.043, 7.692, -12.493], [-4.992, 6.791, -11.54], [-6.202, 8.913, -11.186], [-1.364, 1.668, -11.234], [-7.704, 7.452, -11.201], [-0.917, 7.159, -11.066], [-4.65, 10.15, -11.064], [1.376, 4.294, -11.027], [-1.543, 4.152, -10.971], [-3.133, 9.06, -10.899], [-4.385, 4.184, -10.796], [0.03, 2.966, -10.704], [-2.914, 2.852, -10.587], [1.508, 5.899, -10.123], [-7.636, 5.946, -10.076], [-1.448, 5.743, -9.982], [-4.602, 5.92, -9.954], [-6.079, 8.662, -9.131], [-0.036, 0.117, -9.059], [-3.012, 5.963, -9.056], [-6.146, 5.848, -9.017], [-3.06, 8.698, -9.024], [0.068, 5.839, -8.972], [-0.006, 2.889, -8.846], [-2.99, 2.852, -8.76], [-4.603, 8.741, -7.975], [-7.513, 8.73, -7.916], [-4.613, 2.926, -7.859], [-1.477, 2.928, -7.708], [-6.064, 11.553, -7.06], [-3.051, 5.793, -7.049], [-6.101, 5.756, -7.047], [0.035, 5.736, -7.03], [-4.569, 4.576, -7.1], [-4.575, 10.33, -7.08], [1.562, 4.513, -7.026], [-1.517, 4.59, -7.013], [-4.572, 7.176, -6.966], [-7.578, 7.154, -6.931], [-1.543, 7.16, -6.905], [-1.495, 1.309, -6.86], [-3.061, 5.959, -5.085], [-0.0, 5.956, -5.078], [-6.073, 5.953, -5.093], [0.026, 0.146, -5.083], [-3.038, 8.578, -4.931], [-3.038, 2.77, -4.931], [-6.076, 8.578, -4.931], [0.0, 2.77, -4.931], [-1.519, 7.369, -4.864], [-1.519, 1.561, -4.864], [-4.557, 7.369, -4.864], [-7.596, 7.369, -4.864], [-3.038, 4.38, -4.054], [0.0, 4.38, -4.054], [-6.076, 4.38, -4.054], [-6.076, 10.188, -4.054], [-1.519, 4.423, -3.02], [1.519, 4.423, -3.02], [-4.557, 4.423, -3.02], [-4.557, 10.231, -3.02], [-1.519, 7.234, -2.931], [-1.519, 1.426, -2.931], [-4.557, 7.234, -2.931], [-7.596, 7.234, -2.931], [0.0, 7.276, -1.897], [0.0, 1.469, -1.897], [-3.038, 7.276, -1.897], [-6.076, 7.276, -1.897], [-1.519, 4.288, -1.087], [1.519, 4.288, -1.087], [-4.557, 4.288, -1.087], [-4.557, 10.096, -1.087], [0.0, 3.079, -1.02], [-6.076, 8.886, -1.02], [-3.038, 3.079, -1.02], [-3.038, 8.886, -1.02], [0.0, 5.69, -0.913], [-6.076, 11.498, -0.913], [-3.038, 5.69, -0.913], [-6.076, 5.69, -0.913], [-1.519, 4.504, 0.913], [1.519, 4.504, 0.913], [-4.557, 4.504, 0.913], [-4.557, 10.312, 0.913], [-1.519, 7.116, 1.02], [-1.519, 1.308, 1.02], [-4.557, 7.116, 1.02], [-7.596, 7.116, 1.02], [0.0, 5.907, 1.087], [0.0, 0.099, 1.087], [-3.038, 5.907, 1.087], [-6.076, 5.907, 1.087], [-1.519, 2.918, 1.897], [1.519, 2.918, 1.897], [-4.557, 2.918, 1.897], [-4.557, 8.726, 1.897], [0.0, 2.961, 2.931], [-6.076, 8.769, 2.931], [-3.038, 2.961, 2.931], [-3.038, 8.769, 2.931], [0.0, 5.772, 3.02], [-6.076, 11.58, 3.02], [-3.038, 5.772, 3.02], [-6.076, 5.772, 3.02], [1.519, 5.814, 4.054], [-7.596, 5.814, 4.054], [-1.519, 5.814, 4.054], [-4.557, 5.814, 4.054], [0.0, 2.826, 4.864], [-6.076, 8.634, 4.864], [-3.038, 2.826, 4.864], [-3.038, 8.634, 4.864], [-7.596, 7.424, 4.931], [-4.557, 7.424, 4.931], [-1.519, 1.616, 4.931], [-1.519, 7.424, 4.931], [1.524, 4.244, 5.079], [-4.56, 10.047, 5.074], [-1.494, 4.229, 5.062], [-4.57, 4.232, 5.061], [-6.092, 8.848, 6.877], [-3.026, 3.053, 6.892], [-3.038, 8.87, 6.932], [0.032, 3.036, 6.945], [-3.025, 5.646, 6.926], [0.022, 5.681, 7.016], [-6.124, 5.63, 7.082], [-6.092, 11.516, 7.078], [-4.56, 4.464, 7.005], [-1.495, 4.444, 7.016], [-4.634, 10.27, 7.025], [1.514, 4.462, 7.06], [-2.944, 7.237, 7.786], [-6.057, 7.29, 7.88], [0.109, 7.29, 7.881], [0.124, 1.486, 8.013], [-4.473, 7.216, 8.842], [-1.454, 7.297, 8.888], [-1.573, 4.411, 8.956], [-4.833, 10.003, 9.008], [-1.447, 1.616, 9.007], [-4.589, 4.399, 8.979], [-7.447, 7.268, 9.092], [1.458, 4.331, 9.027], [-6.223, 4.155, 9.709], [-0.075, 4.364, 9.995], [-3.062, 4.396, 10.0], [-6.232, 10.402, 10.186], [-4.568, 7.18, 10.717], [-3.005, 8.415, 10.776], [-1.412, 7.242, 10.81], [0.088, 0.481, 10.939], [0.06, 6.012, 10.936], [-1.411, 1.646, 10.967], [-3.072, 2.853, 11.011], [-2.986, 5.925, 11.077], [-7.203, 6.741, 11.21], [-6.53, 4.968, 11.335], [-0.561, 3.339, 11.492], [-6.923, 9.594, 11.689], [-2.682, 9.363, 12.427], [-1.554, 7.801, 12.818], [0.479, 4.954, 12.904], [-1.674, 1.246, 13.021], [-7.298, 6.818, 13.183], [-4.488, 4.673, 13.245], [-3.183, 6.498, 13.48], [-2.635, 3.167, 13.349], [-6.076, 8.664, 13.465], [-1.56, 5.154, 13.818], [-3.894, 8.911, 13.803], [2.132, 4.64, 14.381], [-0.048, 1.028, 14.563], [-6.04, 5.317, 14.773], [-0.711, 3.1, 15.616], [-3.804, 5.798, 15.825], [-6.587, 7.561, 15.832], [-1.602, 5.221, 16.138], [1.509, 3.808, 16.371], [-4.452, 7.841, 16.68], [-3.542, 10.081, 16.65], [2.606, 5.982, 16.739], [-7.496, 6.26, 17.6], [-4.529, 4.46, 17.625], [-1.365, 2.076, 17.547], [-2.264, 4.35, 18.742], [0.769, 2.533, 18.846], [-5.185, 6.476, 18.928], [-2.965, 6.457, 19.815], [-0.083, 4.561, 19.741], [-6.146, 8.485, 19.881], [-2.979, 3.163, 20.705], [0.011, 1.344, 20.745], [-5.987, 5.178, 20.762], [-0.764, 3.391, 21.82], [-6.901, 7.238, 21.781], [-3.761, 5.227, 21.835]]}, "structure_relaxed_in_r2scan": {"lattice_angstrom": [[3.038, 5.808, 0.0], [-9.115, 5.808, 0.0], [-2.126, 0.3, 41.004]], "species": ["Y", "Y", "Y", "Y", "Y", "O", "O", "Y", "C", "C", "C", "Ga", "Y", "Y", "Y", "O", "O", "Y", "Y", "O", "O", "O", "O", "Y", "Ga", "O", "Ga", "O", "O", "O", "O", "O", "O", "Ga", "O", "Ga", "Ga", "Ga", "Ga", "Ga", "Ga", "O", "O", "O", "O", "O", "O", "O", "O", "Ga", "Ga", "Ga", "Ga", "Ga", "Ga", "Ga", "Ga", "O", "O", "O", "O", "O", "O", "O", "O", "O", "O", "O", "O", "O", "O", "O", "O", "Ga", "Ga", "Ga", "Ga", "Ga", "Ga", "Ga", "Ga", "O", "O", "O", "O", "O", "O", "O", "O", "Ga", "Ga", "Ga", "Ga", "Ga", "Ga", "Ga", "Ga", "O", "O", "O", "O", "O", "O", "O", "O", "O", "O", "O", "O", "O", "O", "O", "O", "Ga", "Ga", "Ga", "Ga", "Ga", "Ga", "Ga", "Ga", "O", "O", "O", "O", "O", "O", "O", "O", "Ga", "Ga", "Ga", "Ga", "Ga", "Ga", "Ga", "Ga", "O", "O", "O", "O", "O", "O", "O", "O", "O", "O", "O", "O", "O", "O", "O", "O", "Ga", "Ga", "Ga", "Ga", "Ga", "Ga", "Ga", "Ga", "O", "O", "O", "O", "O", "O", "O", "O", "Ga", "Ga", "Ga", "Ga", "Ga", "O", "Ga", "O", "O", "Ga", "O", "O", "Ga", "O", "O", "O", "Ga", "O", "Y", "O", "O", "O", "Y", "Y", "Y", "O", "O", "O", "Y", "Y", "C", "C", "C", "Y", "Y", "Y", "O", "O", "Y", "Y", "Y", "C", "C", "C", "Y", "Y", "Y", "Y", "Y", "Y", "C", "C", "C"], "cartesian_positions_angstrom": [[-2.562, 6.918, -18.028], [-5.691, 8.952, -17.848], [0.512, 4.81, -17.918], [-5.709, 5.584, -17.5], [-2.603, 3.37, -17.287], [-1.058, 7.547, -16.446], [2.548, 5.014, -16.851], [0.447, 1.386, -16.609], [-3.731, 5.232, -16.266], [-6.382, 7.41, -16.082], [-0.669, 3.425, -15.884], [-4.377, 7.215, -15.517], [-1.357, 5.67, -15.128], [-5.156, 3.412, -15.19], [2.131, 4.474, -14.704], [0.203, 0.684, -14.382], [0.646, 6.012, -14.397], [-1.535, 2.015, -13.874], [-6.874, 6.833, -13.73], [-5.938, 4.861, -13.776], [-3.698, 2.933, -13.45], [-2.047, 5.918, -13.11], [-6.453, 8.902, -13.092], [-4.068, 5.299, -12.867], [-1.981, 7.662, -12.526], [-4.956, 6.959, -11.418], [-6.183, 8.804, -11.232], [-1.372, 1.666, -11.192], [-7.701, 7.426, -11.139], [-0.942, 7.22, -10.992], [-4.658, 10.079, -11.011], [1.412, 4.25, -10.958], [-1.495, 4.148, -10.879], [-3.128, 9.014, -10.96], [-4.384, 4.245, -10.858], [0.05, 2.941, -10.669], [-2.906, 2.905, -10.606], [1.521, 5.885, -10.121], [-7.635, 5.898, -10.076], [-1.434, 5.764, -9.974], [-4.595, 5.92, -9.941], [-6.073, 8.648, -9.054], [-0.028, 0.095, -9.025], [-3.005, 5.943, -9.021], [-6.141, 5.824, -8.991], [-3.043, 8.704, -9.024], [0.081, 5.842, -8.944], [0.006, 2.874, -8.798], [-2.993, 2.88, -8.756], [-4.581, 8.74, -7.975], [-7.504, 8.728, -7.89], [-4.612, 2.926, -7.871], [-1.481, 2.931, -7.715], [-6.061, 11.543, -7.065], [-3.044, 5.783, -7.049], [-6.097, 5.746, -7.045], [0.041, 5.73, -7.029], [-4.566, 4.559, -7.04], [-4.565, 10.319, -7.027], [1.561, 4.509, -6.966], [-1.513, 4.579, -6.956], [-4.557, 7.171, -6.92], [-7.578, 7.144, -6.88], [-1.538, 7.164, -6.875], [-1.501, 1.315, -6.831], [-3.054, 5.967, -5.048], [-0.001, 5.966, -5.041], [-6.067, 5.96, -5.054], [0.022, 0.154, -5.044], [-3.038, 8.578, -4.931], [-3.038, 2.77, -4.931], [-6.076, 8.578, -4.931], [0.0, 2.77, -4.931], [-1.519, 7.369, -4.864], [-1.519, 1.561, -4.864], [-4.557, 7.369, -4.864], [-7.596, 7.369, -4.864], [-3.038, 4.38, -4.054], [0.0, 4.38, -4.054], [-6.076, 4.38, -4.054], [-6.076, 10.188, -4.054], [-1.519, 4.423, -3.02], [1.519, 4.423, -3.02], [-4.557, 4.423, -3.02], [-4.557, 10.231, -3.02], [-1.519, 7.234, -2.931], [-1.519, 1.426, -2.931], [-4.557, 7.234, -2.931], [-7.596, 7.234, -2.931], [0.0, 7.276, -1.897], [0.0, 1.469, -1.897], [-3.038, 7.276, -1.897], [-6.076, 7.276, -1.897], [-1.519, 4.288, -1.087], [1.519, 4.288, -1.087], [-4.557, 4.288, -1.087], [-4.557, 10.096, -1.087], [0.0, 3.079, -1.02], [-6.076, 8.886, -1.02], [-3.038, 3.079, -1.02], [-3.038, 8.886, -1.02], [0.0, 5.69, -0.913], [-6.076, 11.498, -0.913], [-3.038, 5.69, -0.913], [-6.076, 5.69, -0.913], [-1.519, 4.504, 0.913], [1.519, 4.504, 0.913], [-4.557, 4.504, 0.913], [-4.557, 10.312, 0.913], [-1.519, 7.116, 1.02], [-1.519, 1.308, 1.02], [-4.557, 7.116, 1.02], [-7.596, 7.116, 1.02], [0.0, 5.907, 1.087], [0.0, 0.099, 1.087], [-3.038, 5.907, 1.087], [-6.076, 5.907, 1.087], [-1.519, 2.918, 1.897], [1.519, 2.918, 1.897], [-4.557, 2.918, 1.897], [-4.557, 8.726, 1.897], [0.0, 2.961, 2.931], [-6.076, 8.769, 2.931], [-3.038, 2.961, 2.931], [-3.038, 8.769, 2.931], [0.0, 5.772, 3.02], [-6.076, 11.58, 3.02], [-3.038, 5.772, 3.02], [-6.076, 5.772, 3.02], [1.519, 5.814, 4.054], [-7.596, 5.814, 4.054], [-1.519, 5.814, 4.054], [-4.557, 5.814, 4.054], [0.0, 2.826, 4.864], [-6.076, 8.634, 4.864], [-3.038, 2.826, 4.864], [-3.038, 8.634, 4.864], [-7.596, 7.424, 4.931], [-4.557, 7.424, 4.931], [-1.519, 1.616, 4.931], [-1.519, 7.424, 4.931], [1.526, 4.236, 5.045], [-4.558, 10.041, 5.044], [-1.494, 4.223, 5.033], [-4.566, 4.227, 5.032], [-6.086, 8.856, 6.843], [-3.023, 3.051, 6.861], [-3.027, 8.864, 6.888], [0.034, 3.036, 6.909], [-3.018, 5.656, 6.885], [0.024, 5.692, 6.966], [-6.108, 5.638, 7.023], [-6.086, 11.525, 7.024], [-4.544, 4.462, 7.008], [-1.49, 4.449, 7.017], [-4.625, 10.28, 7.024], [1.516, 4.472, 7.055], [-2.935, 7.234, 7.791], [-6.05, 7.291, 7.858], [0.111, 7.287, 7.888], [0.113, 1.481, 8.018], [-4.475, 7.237, 8.811], [-1.447, 7.3, 8.873], [-1.563, 4.418, 8.929], [-4.806, 10.032, 8.966], [-1.45, 1.608, 8.983], [-4.567, 4.406, 8.954], [-7.442, 7.27, 9.047], [1.469, 4.349, 8.984], [-6.203, 4.174, 9.702], [-0.06, 4.366, 9.981], [-3.04, 4.392, 10.015], [-6.225, 10.379, 10.17], [-4.543, 7.186, 10.707], [-2.986, 8.449, 10.754], [-1.397, 7.251, 10.841], [0.065, 0.475, 10.879], [0.066, 6.003, 10.918], [-1.428, 1.662, 11.022], [-3.056, 2.845, 10.984], [-2.974, 5.951, 11.027], [-7.262, 6.753, 11.252], [-6.508, 5.025, 11.286], [-0.504, 3.318, 11.433], [-6.892, 9.511, 11.629], [-2.662, 9.374, 12.417], [-1.546, 7.804, 12.794], [0.45, 4.935, 12.924], [-1.684, 1.264, 12.991], [-7.325, 6.87, 13.129], [-4.478, 4.694, 13.203], [-3.163, 6.486, 13.521], [-2.658, 3.156, 13.553], [-6.078, 8.692, 13.519], [-1.571, 5.136, 13.787], [-3.908, 8.92, 13.722], [2.114, 4.661, 14.352], [-0.051, 1.04, 14.578], [-6.019, 5.35, 14.785], [-0.738, 3.109, 15.559], [-3.82, 5.802, 15.805], [-6.596, 7.564, 15.779], [-1.64, 5.258, 16.274], [1.488, 3.816, 16.386], [-4.453, 7.846, 16.729], [-3.58, 10.083, 16.585], [2.568, 5.977, 16.729], [-7.519, 6.247, 17.582], [-4.557, 4.393, 17.601], [-1.404, 2.087, 17.524], [-2.276, 4.346, 18.669], [0.772, 2.519, 18.801], [-5.218, 6.438, 18.888], [-3.002, 6.433, 19.793], [-0.11, 4.51, 19.745], [-6.147, 8.436, 19.877], [-3.022, 3.133, 20.689], [0.004, 1.324, 20.713], [-6.023, 5.132, 20.714], [-0.815, 3.331, 21.782], [-6.94, 7.154, 21.758], [-3.828, 5.142, 21.826]]}}], "notes_on_the_results": {"notes": ["in cells 1 and 2 one or more of the contact's atoms have at least four O neighbours, as in their oxide, which the mixed layer's thickness can miss; the barrier is that of this reacted interface", "in cells 1 and 2 the two interfaces together hold much more O than the semiconductor's formula gives, as the search could add and remove atoms; a real contact with less O to draw on could have another barrier", "at electron barriers under 0.31 eV the Fermi level is inside r²SCAN's own conduction band, whose electrons may hold the barrier up", "in all of its cells the two crystals have mixed, so the interface isn't abrupt: the barrier there is that of the mixed layer found, and not of the contact's own crystal and face, and the interface energy includes the heat of that reaction, as far as this thin cell and short search let it go", "the search could add or remove atoms at the chemical potentials given, as if from a reservoir, and the interface energy includes what that gained; had the two crystals been their only source, with pure elements left over, the same cells would give −2.96 J/m², or less if those elements reacted in turn", "in cell 1 the thin contact has sheared, changed its structure or lost its order, as most atoms in its middle have left its crystal's sites, and the interface energy includes what that gained", "the valence edge is the highest level on the k-mesh, without spin–orbit coupling, so the gap and the hole barrier may be a little over this method's converged values"]}, "run_times": ["structure search with the learned potential PET-MAD, 2 runs (220 to 222 atoms): 1,073 to 1,178 s each on 16 vCPUs (AMD EPYC).", "r²SCAN relaxation, 2 runs (220 to 222 atoms): 319 to 779 s each on 16 vCPUs (AMD EPYC).", "r²SCAN single point (220 atoms): 279 s on 60 vCPUs (AMD EPYC).", "r²SCAN single point (222 atoms): 145 s on 60 vCPUs (AMD EPYC)."]}